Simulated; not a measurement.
{"formula": "YPt4Al3", "space_group": "R-3m", "property": "plasma frequency and Fermi velocity", "method": {"name": "r²SCAN", "program": "The DFT code and BoltzTraP2 26.3.1", "known_error": "In our tests on 28 metals, its plasma frequencies missed the measured ones by 13% in the median and were mostly too high, most of all in the magnets Fe and FeSn, at 1.7 and 2.6 times the measured."}, "notes": ["BoltzTraP2 interpolated the bands from 169 irreducible k-points. The sums over the Fermi surface are at 300 K, without spin–orbit coupling. The plasma frequency is Drude's, unscreened. All electrons are taken to have one mean free path λ, which isn't calculated. Correlations that make electrons heavier are left out."], "structure": {"cell": {"a": 4.252, "c": 25.719}, "sites": [["Y", "3a", 0, 0, 0], ["Pt", "6c", 0, 0, 0.1355], ["Pt", "6c", 0, 0, 0.4034], ["Al", "3b", 0, 0, 0.5], ["Al", "6c", 0, 0, 0.2427]], "relaxed_in": "r²SCAN", "starting_structure": "a calculated one from the Alexandria database"}, "values": {"plasma_frequency_eV": 5.05, "rms_fermi_velocity_1e5_m_per_s": 8.69, "resistivity_times_mean_free_path_1e-16_ohm_m2": 17.3, "lowest_plasma_frequency_eV": 3.64, "highest_plasma_frequency_eV": 5.63, "resistivity_times_mean_free_path_along_best_axis_1e-16_ohm_m2": 13.8, "resistivity_times_mean_free_path_along_worst_axis_1e-16_ohm_m2": 35.7}, "ground_state": {"method": "r²SCAN", "program": "dft", "energy_above_hull_meV_per_atom": 43, "magnetic_order": "none"}, "notes_on_the_results": {"notes": ["The plasma frequency is 5.63 eV in the ab plane and 3.64 along c, with a root mean square of 5.05. On their own k-mesh, these sums have 0.22 states per eV and atom at the Fermi level.", "The resistivity times λ is 13.8 × 10⁻¹⁶ Ω m² in the ab plane and 35.7 along c, with a harmonic mean of 17.3."]}, "run_times": {"this_property": ["r²SCAN single point with band energies (8 atoms, 392 k-points, bands at 66 k-points): 16 s on 4 vCPUs (AMD EPYC).", "r²SCAN single point with band energies, 2 runs (8 atoms, 392 k-points): 8 s (bands at 169 k-points) and 10 s (bands at 320 k-points) on 16 vCPUs (AMD EPYC).", "BoltzTraP2, band interpolation and Boltzmann transport, 2 runs (8 atoms, 4 bands): 9 s (169 irreducible k-points) and 11 s (66 irreducible k-points) on 4 vCPUs (AMD EPYC).", "Together these used 7.2 vCPU-minutes."]}}